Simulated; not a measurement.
{"formula": "ZnIn2Te2Se2", "space_group": "C2", "property": "large polarons", "method": {"name": "r²SCAN+rVV10, by Fröhlich's model and Feynman's solution of it, from the band masses, the Born charges and the vibrations at Γ, with the response to a field in r²SCAN", "program": "dft", "known_error": "In our tests on six simple semiconductors and halides, the electrons' coupling lay within 20% of the value that follows from measurements in five (listed by Devreese, arXiv:cond-mat/0004497) and was half of it in CuCl (whose measured phonon we took from memory), and holes, edges of d or f bands and compounds of Pb, Bi or Po weren't tested."}, "notes": ["Spin–orbit coupling is left out. Where an edge is made of the levels of In or Te or Se, other than s levels, it can change that carrier's mass severalfold, and the other values change with the mass.", "Masses are in electron masses, at the polar phonons' energy from each band edge, and α is the Fröhlich coupling. The model leaves out short-range forces, which can trap a carrier whatever its α.", "Here k is in the reciprocal vectors of the cell that is given.", "The remaining notes are on the crystal's structure and ground state.", "Without spin–orbit coupling, a narrow gap in r²SCAN+rVV10 of a compound of Sb, Te, Hg or Tl can be too wide as well as too narrow.", "With spin–orbit coupling a gap in r²SCAN+rVV10 is usually too narrow, so it needn't be nearer the real one than the gap without."], "caution": "Some of these results are doubtful; see the notes after them.", "values": {"electron_frohlich_coupling": 0.343, "electron_polaron_binding_meV": 7.8, "electron_polaron_mass_m_e": 0.15, "hole_frohlich_coupling": 0.612, "hole_polaron_binding_meV": 14, "hole_polaron_mass_m_e": 0.33, "mean_longitudinal_polar_phonon_meV": 23}, "structure": {"cell": {"a": 8.342, "b": 11.852, "c": 5.961, "beta": 134.11}, "sites": [["Zn", "2a", 0, 0, 0], ["In", "2a", 0, 0.4974, 0], ["In", "2b", 0, 0.235, 0.5], ["Te", "4c", 0.2069, 0.8595, 0.4769], ["Se", "4c", 0.2457, 0.623, 0.9719]], "relaxed_in": "r²SCAN+rVV10", "starting_structure": "a calculated one from the Open Quantum Materials Database"}, "ground_state": {"method": "r²SCAN+rVV10", "program": "dft", "energy_above_hull_meV_per_atom": 17, "magnetic_order": "none"}, "notes_on_the_results": {"notes": ["ε∞ is 7.90 and ε₀ is 11.1, and 1/ε∞ − 1/ε₀, as a mean over directions, is 0.0368. The longitudinal polar modes that screen most lie between 11 and 27 meV.", "Electrons, at Γ: the conductivity mass is 0.14, and α uses ⟨√m⟩² = 0.14. Summed over the polar modes, α is 0.34, and with a mean phonon of 23 meV the length √(ħ/2mω) is 34.6 Å. The polaron is bound by 7.8 meV, and its mass is 0.15. Another valley at the zone-boundary point k = (1, 0, −0.5), 0.11 eV further from the gap, is left out.", "Holes, at Γ: the conductivity mass is 0.28, and α uses ⟨√m⟩² = 0.42. Summed over the polar modes, α is 0.61, and with a mean phonon of 22 meV the length √(ħ/2mω) is 20.0 Å. The polaron is bound by 13.9 meV, and its mass is 0.33. With the band's anisotropy, the coupling adds to the polaron's mass, to first order, as α = 0.95 would in a round band. By direction and band, the masses run from about 0.090 to 4.9 or more, so one mass stands for them only roughly.", "Each band within 0.12 eV of an edge is calculated out to 0.4 Å⁻¹ from it, and interpolated smoothly between the calculated directions. The conductivity mass is from the carriers' mean squared speed in those bands, by Boltzmann's weights. Their kT is set to two fifths of the phonons' energy, so that a parabolic band's current would be carried at that energy.", "For the coupling and the range of masses, a band is taken as a parabola in each direction, which understates α and the polaron's mass where it flattens further out. Where it doesn't reach the phonons' energy, the parabola is fitted where it comes nearest to that, and is rough. In the coupling, a split-off band counts by its Boltzmann factor at 300 K, or is left out if it's over 0.04 eV away and flat in some direction. A polaron's mass is the conductivity mass times the factor that Feynman's whole solution gives for the ellipsoid that best fits its band.", "With so narrow a calculated gap, ε∞ and a light band's mass can be far off, and the polarons' values with them."]}, "run_times": {"this_property": ["r²SCAN+rVV10 finite-difference Γ-point phonons with their ground state (7 atoms, 128 k-points): 63 s on 16 vCPUs (AMD EPYC).", "r²SCAN DFPT permittivity and Born charges with their ground state (7 atoms, 128 k-points, further k-points of its own for the field's response): 60 s on 16 vCPUs (AMD EPYC).", "r²SCAN+rVV10 single point with band energies (7 atoms, 48 k-points, bands at 105 k-points): 13 s on 16 vCPUs (Intel Xeon).", "r²SCAN+rVV10 single point with band energies, 3 runs (7 atoms, 48 k-points): from 14 s (bands at 20 k-points) to 21 s (bands at 15 k-points) on 4 vCPUs (Intel Xeon), summing to 51 s.", "r²SCAN+rVV10 single point with band energies (7 atoms, 48 k-points, bands at 169 k-points): 90 s on 4 vCPUs (Intel Xeon).", "Together these used 46 vCPU-minutes."]}}